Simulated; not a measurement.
{"formula": "CsLiBaF4", "space_group": "Cmcm", "property": "electric field gradients and quadrupole couplings", "method": {"name": "r²SCAN", "program": "dft", "known_error": "In our tests on 74 crystals, 83 quadrupole couplings of various elements lay typically 10% from the measured ones, and within 25% four times in five, though small ones can be far off."}, "notes": ["The gradients are for atoms at rest. Vzz is the tensor's principal value of largest size. A coupling is the size of eQVzz/h, for the isotope's tabulated quadrupole moment Q (Stone, IAEA, INDC(NDS)-0833, 2021). A site's number counts its element's sites in the structure's order.", "The remaining notes are on the crystal's structure and ground state.", "The gap of a halide in r²SCAN is typically 25 to 35% too narrow, by our tests."], "caution": "Some of these results are doubtful; see the notes after them.", "values": {"sites": {"Cs": {"Vzz_1e21_V_per_m2": 0.61, "asymmetry": 0.11, "isotope": "133Cs", "quadrupole_coupling_size_MHz": 0.051, "highest_NQR_line_MHz": 0.011}, "Li": {"Vzz_1e21_V_per_m2": 0.078, "asymmetry": 0.61, "Vzz_axis": "along b (towards a neighbouring F)", "isotope": "7Li", "quadrupole_coupling_size_MHz": 0.075, "highest_NQR_line_MHz": 0.04}, "Ba": {"Vzz_1e21_V_per_m2": -9.92, "asymmetry": 0.63, "isotope": "137Ba", "quadrupole_coupling_size_MHz": 56.6, "highest_NQR_line_MHz": 30.1}, "F1": {"Vzz_1e21_V_per_m2": -2.02, "asymmetry": 0.63}, "F2": {"Vzz_1e21_V_per_m2": 2.5, "asymmetry": 0.82}, "F3": {"Vzz_1e21_V_per_m2": -2.55, "asymmetry": 0.27}}}, "structure": {"cell": {"a": 5.697, "b": 14.564, "c": 5.73}, "sites": [["Cs", "4c", 0, 0.0974, 0.25], ["Li", "4c", 0, 0.7654, 0.25], ["Ba", "4c", 0, 0.3736, 0.25], ["F", "4c", 0, 0.5562, 0.25], ["F", "4c", 0, 0.8945, 0.25], ["F", "8d", 0.25, 0.25, 0]], "relaxed_in": "r²SCAN", "starting_structure": "a calculated one from the Alexandria database"}, "ground_state": {"method": "r²SCAN", "program": "dft", "energy_above_hull_meV_per_atom": 59, "magnetic_order": "none"}, "notes_on_the_results": {"notes": ["Where the asymmetry is near 1, Vzz's sign and axis say little."]}, "run_times": {"this_property": ["r²SCAN single point with electric field gradients (14 atoms, 160 k-points): 7 s on 4 vCPUs (AMD EPYC)."]}}